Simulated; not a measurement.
{"formula": "KZnPd2F8", "space_group": "P-1", "property": "magnetic ground state among collinear orders", "method": {"name": "r²SCAN", "program": "dft", "known_error": "On insulators without a U in our tests, it told rightly whether a magnet has a net moment or is an antiferromagnet in 124 of 135, missed measured ordered moments by 0.4 μB on average, and gave an order to 9 of 22 that really have none. Its competing phases and elements may have used any of our builds. Put on one zero, their energies agreed within 0.13 meV per atom in nine of ten, but about one magnetic run in fifty ended in another state."}, "notes": ["The moments are spins alone, and a site's is that within a sphere whose radius is about 0.4 of its atom's shortest bond.", "A label such as F3 counts that element's sites, in the structure's order."], "caution": "Some of these results are doubtful; see the notes after them.", "structure": {"cell": {"a": 4.87, "b": 4.917, "c": 7.39, "alpha": 86.36, "beta": 89.61, "gamma": 84.4}, "sites": [["K", "1a", 0, 0, 0], ["Zn", "1b", 0, 0, 0.5], ["Pd", "2i", 0.4727, 0.4814, 0.2907], ["F", "2i", 0.1473, 0.748, 0.3088], ["F", "2i", 0.1889, 0.7738, 0.7099], ["F", "2i", 0.3184, 0.236, 0.4791], ["F", "2i", 0.3965, 0.2911, 0.9058]], "relaxed_in": "r²SCAN", "starting_structure": "a calculated one from the Alexandria database"}, "values": {"magnetic_order": "ferromagnetic", "kind_of_order_is_decided_in_this_method": false, "net_moment_μB_per_formula_unit": 1.0, "magnetisation_T": 0.066, "site_moments_μB": {"Pd": 0.31, "F3": 0.04}, "list_of_orders": [{"order": "spins opposed in none of the Pd–Pd pairs at 3.13 Å, none at 4.30 Å, none at 4.87 Å, all at 4.92 Å and none at 6.30 Å", "energy_meV_per_magnetic_atom": -0.1}, {"order": "parallel spins", "energy_meV_per_magnetic_atom": 0}, {"order": "spins opposed in none of the Pd–Pd pairs at 3.13 Å, none at 4.30 Å, all at 4.87 Å, none at 4.92 Å and all at 6.30 Å", "energy_meV_per_magnetic_atom": 0.2}, {"order": "spins opposed in none of the Pd–Pd pairs at 3.13 Å, none at 4.30 Å, all at 4.87 Å, all at 4.92 Å and all at 6.30 Å", "energy_meV_per_magnetic_atom": 0.9}, {"order": "spins opposed in all of the Pd–Pd pairs at 3.13 Å, none at 4.30 Å, all at 4.87 Å, none at 4.92 Å and all at 6.30 Å", "energy_meV_per_magnetic_atom": 47}]}, "ground_state": {"method": "r²SCAN", "program": "dft", "energy_above_hull_meV_per_atom": 92}, "notes_on_the_results": {"notes": ["By their coarse meshes of k-points, the list's energies can be several meV off.", "The magnetic order is undecided, since the lowest states are too close to rank with confidence. One of them has opposed spins and no net moment, and the values are for another.", "No state is clearly lower than this one, of those found from 19 collinear starts. The list's distances and energies, per Pd, are from rougher runs with fewer k-points, on the structure relaxed from parallel spins. With the full k-points, and relaxed only where that promised a gain, the best other state lies 0.1 meV per Pd lower. That is so slight that parallel spins are shown by convention. The gap depends on the order: in r²SCAN and on the same k-points, another state, with opposed spins and no net moment, has a gap that is 0.05 eV wider. The list leaves out further states, from +1.0 up.", "Without a U, the gap in r²SCAN of a compound with moments on an open d shell can be several times too narrow."]}}